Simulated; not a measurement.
{"formula": "Cd4Al6MoO16", "space_group": "I-43m", "property": "point defect", "of": {"defect": "Al on Cd's site"}, "method": {"name": "HSE06 supercell at one k-point, with the atoms held where r²SCAN left them after a search in PBEsol, and corrected for its size", "program": "VASP 6.6.1, with our DFT code for the band gap and the permittivities, and pydefect 0.10.1 for the correction"}, "notes": ["Charges from +1 to −1 were calculated, in a supercell of 108 atoms whose images lie 13.0 Å apart. There, at one mean-value k-point, away from Γ, VASP relaxed ten defect structures with PBEsol, and then, with r²SCAN, the best at each charge that the defect held. A relaxation stops, often at its first step in the second functional, once it is predicted to gain under 4 meV more in the first or 8 meV in the second, and that gain is counted. One that runs out of steps may have up to 50 meV left. The size correction (after Kumagai and Oba) uses a static permittivity of 6.6.", "Only the nearest neighbours are listed, so longer bonds may be left out.", "A shallow level's depth isn't the hybrid's own, since the model takes its mass and permittivity from the study in r²SCAN. In such a compound of Mo, HSE06's gap may be too wide as well as too narrow, and the levels' depths err with it.", "The remaining notes are on the crystal's structure and ground state.", "In a wide-gap oxide of Ti, V, Nb, Ta, Mo or W, the gap in r²SCAN is typically 0 to 15% below the measured edge of absorption, by our tests."], "caution": "Some of these results are doubtful; see the notes after them.", "values": {"host_band_gap_eV": 4.75, "stable_charges": [1, 0], "transition_levels": [{"charges": "+1/0", "above_valence_band_eV": 4.59, "below_conduction_band_eV": 0.16, "kind": "shallow donor"}]}, "structure": {"cell": {"a": 9.209}, "sites": [["Cd", "8c", 0.2504, 0.2504, 0.2504], ["Al", "12d", 0.25, 0.5, 0], ["Mo", "2a", 0, 0, 0], ["O", "8c", 0.1105, 0.1105, 0.1105], ["O", "24g", 0.1444, 0.1444, 0.5658]], "relaxed_in": "r²SCAN", "starting_structure": "a calculated one from the Materials Cloud three-dimensional crystals database, as copied in the data set Massive Atomic Diversity"}, "ground_state": {"method": "r²SCAN", "program": "our DFT code", "energy_above_hull_meV_per_atom": 39, "magnetic_order": "none"}, "notes_on_the_results": {"notes": ["VASP then ran HSE06 on two of the defect's structures and on the perfect cell, with the atoms held. Those are the states that were stable in r²SCAN or might become so, and the hybrid hasn't tested any other charge. The valence-band top is the perfect cell's highest level, moved by r²SCAN's step from its k-point to the true top, and the gap of 4.7 eV is HSE06's by our DFT code.", "As the Fermi level rises through the gap, the defect's charge goes from +1 to 0. (+1/0) is shallow: no deeper state of its electron was found, and a hydrogen-like model with a calculated band mass of 0.52 free-electron masses binds it by roughly 0.16 eV. No negative state was found to be stable in the gap.", "Counting from the valence-band top, the study from r²SCAN's energies, in the same gap, has (+1/0) shallow, about 0.16 eV from the conduction-band bottom by a hydrogen-like model.", "At a charge of +1, it has 4 O at 1.76 to 1.84 Å, where Cd had 4 O at 2.18 to 2.23 Å, and lies 0.4 Å off the site.", "In HSE06 some of the charge is in a band at a charge of 0, so that state is left out.", "At a charge of −1 the extra electrons spread widely from each of the search's usual starting structures that settled in PBEsol, whose conduction band lies too low. So four distorted starting structures were relaxed again at a k-point where that band lies 0.45 eV higher. None gave a settled structure with those electrons localised in the gap. A DX centre isn't ruled out.", "These further numbers aren't settled. A state at a charge of 0 isn't counted, since some of the charge is in a band. If it is counted, then by HSE06's own states, at +1 and 0, (+1/0) lies 0.06 eV inside the conduction band. The energy of so spread an electron depends on the cell. At its one k-point, the perfect crystal's lowest empty level lies 0.35 eV above the conduction-band bottom, and the electron gains up to 0.08 eV by exchange with itself."], "on_the_method": {"known_error": "This sort of defect wasn't checked systematically, but donors' levels deeper than 0.1 eV were 0.3 eV from measured ones on average, and anion vacancies' 0.5 eV."}}, "run_times": {"this_property": ["Our DFT code, r²SCAN single point (27 atoms, 3×3×3 k-mesh): 12 s on 4 vCPUs (AMD EPYC).", "Our DFT code, HSE06 single point with band energies (27 atoms, 3×3×3 k-mesh, bands at 1 k-point): 55 s on 16 vCPUs (AMD EPYC).", "Our DFT code, r²SCAN single point with band energies (27 atoms, 4×4×4 k-mesh, bands at 4 k-points): 16 s on 4 vCPUs (AMD EPYC).", "Our DFT code, r²SCAN DFPT Γ-point phonons, permittivity and Born charges with their ground state (27 atoms, 3×3×3 k-mesh, further k-points of its own for the field's response): 53 s on 16 vCPUs (AMD EPYC).", "pydefect, finite-size charge corrections, 10 runs: 2 to 3 s each on 4 vCPUs (AMD EPYC), summing to 26 s.", "Its runs, timed or not, include those on the perfect crystal, and the semilocal search for the defect's structures."]}}